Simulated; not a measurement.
{"formula": "C26H22Br2N2O2", "space_group": "P-1", "property": "electric field gradients and quadrupole couplings", "method": {"name": "r²SCAN+rVV10", "program": "dft", "known_error": "In our tests on 74 crystals, 83 quadrupole couplings of various elements lay typically 10% from the measured ones, and within 25% four times in five, though small ones can be far off."}, "notes": ["The gradients are for atoms at rest. Vzz is the tensor's principal value of largest size. A coupling is the size of eQVzz/h, for the isotope's tabulated quadrupole moment Q (Stone, IAEA, INDC(NDS)-0833, 2021). A site's number counts its element's sites in the structure's order.", "Our tests had no ²H, and no ¹⁴N in a molecule. Where water or a CH₃, NH₃ or NH₄ group turns, a measured coupling is an average, and can be far smaller.", "The remaining notes are on the crystal's structure and ground state.", "In a crystal of molecules, the gap in r²SCAN+rVV10 was typically 35 to 45% narrower than by G₀W₀ in our tests."], "values": {"sites": {"C1": {"Vzz_1e21_V_per_m2": 2.93, "asymmetry": 0.09}, "C2": {"Vzz_1e21_V_per_m2": 3.27, "asymmetry": 0.13}, "C3": {"Vzz_1e21_V_per_m2": 2.44, "asymmetry": 0.67}, "C4": {"Vzz_1e21_V_per_m2": 2.64, "asymmetry": 0.41}, "C5": {"Vzz_1e21_V_per_m2": 3.37, "asymmetry": 0.16}, "C6": {"Vzz_1e21_V_per_m2": 4.66, "asymmetry": 0.14}, "C7": {"Vzz_1e21_V_per_m2": 2.64, "asymmetry": 0.54}, "C8": {"Vzz_1e21_V_per_m2": 2.36, "asymmetry": 0.28}, "C9": {"Vzz_1e21_V_per_m2": 2.58, "asymmetry": 0.26}, "C10": {"Vzz_1e21_V_per_m2": -2.39, "asymmetry": 0.39}, "C11": {"Vzz_1e21_V_per_m2": -2.8, "asymmetry": 0.08}, "C12": {"Vzz_1e21_V_per_m2": -3.76, "asymmetry": 0.78}, "C13": {"Vzz_1e21_V_per_m2": 4.49, "asymmetry": 0.42}, "H1": {"Vzz_1e21_V_per_m2": 2.8, "asymmetry": 0.09, "isotope": "2H", "quadrupole_coupling_size_MHz": 0.194, "highest_NQR_line_MHz": 0.149}, "H2": {"Vzz_1e21_V_per_m2": 2.8, "asymmetry": 0.09, "isotope": "2H", "quadrupole_coupling_size_MHz": 0.194, "highest_NQR_line_MHz": 0.149}, "H3": {"Vzz_1e21_V_per_m2": 2.85, "asymmetry": 0.05, "isotope": "2H", "quadrupole_coupling_size_MHz": 0.197, "highest_NQR_line_MHz": 0.15}, "H4": {"Vzz_1e21_V_per_m2": 2.75, "asymmetry": 0.06, "isotope": "2H", "quadrupole_coupling_size_MHz": 0.19, "highest_NQR_line_MHz": 0.145}, "H5": {"Vzz_1e21_V_per_m2": 2.8, "asymmetry": 0.07, "isotope": "2H", "quadrupole_coupling_size_MHz": 0.193, "highest_NQR_line_MHz": 0.148}, "H6": {"Vzz_1e21_V_per_m2": 2.76, "asymmetry": 0.08, "isotope": "2H", "quadrupole_coupling_size_MHz": 0.191, "highest_NQR_line_MHz": 0.147}, "H7": {"Vzz_1e21_V_per_m2": 2.88, "asymmetry": 0.08, "isotope": "2H", "quadrupole_coupling_size_MHz": 0.199, "highest_NQR_line_MHz": 0.153}, "H8": {"Vzz_1e21_V_per_m2": 2.82, "asymmetry": 0.16, "isotope": "2H", "quadrupole_coupling_size_MHz": 0.195, "highest_NQR_line_MHz": 0.154}, "H9": {"Vzz_1e21_V_per_m2": 2.49, "asymmetry": 0.11, "isotope": "2H", "quadrupole_coupling_size_MHz": 0.172, "highest_NQR_line_MHz": 0.134}, "H10": {"Vzz_1e21_V_per_m2": 2.63, "asymmetry": 0.11, "isotope": "2H", "quadrupole_coupling_size_MHz": 0.182, "highest_NQR_line_MHz": 0.142}, "H11": {"Vzz_1e21_V_per_m2": 2.65, "asymmetry": 0.08, "isotope": "2H", "quadrupole_coupling_size_MHz": 0.183, "highest_NQR_line_MHz": 0.141}, "O": {"Vzz_1e21_V_per_m2": 15.1, "asymmetry": 0.5, "isotope": "17O", "quadrupole_coupling_size_MHz": 9.35, "highest_NQR_line_MHz": 2.69}, "N": {"Vzz_1e21_V_per_m2": -3.23, "asymmetry": 0.42, "isotope": "14N", "quadrupole_coupling_size_MHz": 1.6, "highest_NQR_line_MHz": 1.36}, "Br": {"Vzz_1e21_V_per_m2": 6.48, "asymmetry": 0.26, "Vzz_axis": "towards a neighbouring H", "isotope": "79Br", "quadrupole_coupling_size_MHz": 48.4, "highest_NQR_line_MHz": 24.4}}}, "structure": {"cell": {"a": 7.279, "b": 9.46, "c": 9.459, "alpha": 118.47, "beta": 96.42, "gamma": 104.43}, "sites": [["C", "2i", 0.0222, 0.3427, 0.4469], ["C", "2i", 0.1482, 0.6498, 0.6271], ["C", "2i", 0.1712, 0.4917, 0.5747], ["C", "2i", 0.171, 0.353, 0.0839], ["C", "2i", 0.1821, 0.5186, 0.1882], ["C", "2i", 0.215, 0.1379, 0.8277], ["C", "2i", 0.2173, 0.306, 0.9308], ["C", "2i", 0.2396, 0.6406, 0.1435], ["C", "2i", 0.2646, 0.0923, 0.6802], ["C", "2i", 0.2725, 0.4284, 0.8811], ["C", "2i", 0.286, 0.6003, 0.9935], ["C", "2i", 0.3112, 0.2126, 0.6333], ["C", "2i", 0.3562, 0.4809, 0.6514], ["H", "2i", 0.0417, 0.2197, 0.4022], ["H", "2i", 0.131, 0.2565, 0.1168], ["H", "2i", 0.1478, 0.5564, 0.3068], ["H", "2i", 0.1773, 0.0496, 0.8709], ["H", "2i", 0.2645, 0.7657, 0.7256], ["H", "2i", 0.2492, 0.7721, 0.2253], ["H", "2i", 0.2709, 0.9664, 0.5996], ["H", "2i", 0.338, 0.831, 0.0401], ["H", "2i", 0.3448, 0.1795, 0.5147], ["H", "2i", 0.4244, 0.415, 0.5541], ["H", "2i", 0.4612, 0.6069, 0.7442], ["O", "2i", 0.3461, 0.7192, 0.9548], ["N", "2i", 0.3137, 0.3728, 0.7272], ["Br", "2i", 0.3112, 0.0681, 0.2095]], "relaxed_in": "r²SCAN+rVV10", "starting_structure": "a measured one from the Crystallography Open Database"}, "ground_state": {"method": "r²SCAN+rVV10", "program": "dft", "energy_above_hull_meV_per_atom": 205, "magnetic_order": "none"}, "notes_on_the_results": {"notes": ["By Löwdin's projections, Br's p orbital along the axis of Vzz holds 1.84 electrons, and the two across it 1.93 each on average. These counts move charge from anions to cations, so they compare only between sites with like neighbours, and to about 0.03 electron. In our tests an imbalance of under 0.2 electron followed the gradient poorly."]}, "run_times": {"this_property": ["r²SCAN+rVV10 single point with electric field gradients (54 atoms, 80 k-points): 23 s on 16 vCPUs (AMD EPYC).", "r²SCAN+rVV10 single point (54 atoms, 80 k-points): 36 s on 16 vCPUs (AMD EPYC).", "Together these used 16 vCPU-minutes."]}}